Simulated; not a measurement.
{"material": "amorphous Zr₀.₆Ta₀.₄O₂.₂ on 4H-SiC", "family": "amorphous insulators on GaN and silicon carbide", "design": {"channel": "4H-SiC", "host": "Zr", "guest": "Ta", "share": 0.4, "nitrogen": 0}, "what": "one cell of amorphous Zr₀.₆Ta₀.₄O₂.₂", "formula": "Ta12Zr18O66", "method": "Quenched from the melt with the learned potential PET-MAD, which also gave the vibrations, and relaxed with its cell in r²SCAN (our DFT code). The gap with vibrations is from one snapshot, so its difference from the gap at rest is noisy. A gap is at Γ. It passes over one filled level for every 20 anions, and up to as many empty ones that are spread over fewer than ten atoms. The optical permittivity is from r²SCAN in VASP.", "check_against_measurements": {"summary": "Barriers for holes were compared with 18 photoemission values from three groups, mostly of simple oxides on GaN. A change of insulator within one group's values was 0.63 eV off, against 1.03 eV for predicting no change, but among the metal oxides alone it was hardly better than predicting no change. Barriers for electrons failed the same check (1.6 eV off, no better than no change), and oxynitrides, the interface's own dipole and the other properties are unchecked.", "properties": {"barrier for holes": {"bar": "missed, with an error in a change of 0.63 eV, where 0.5 was allowed and predicting no change gives 1.03", "least_change_taken_as_resolved": "0.65 eV"}}, "failed": {"barrier for electrons": "an error in a change of 1.63 eV, against a bar of 0.50 and 1.60 for predicting no change"}}, "known_limit": "Against 12 measured cases on GaN and SiC, ten of this method's conduction edges were within about 0.8 eV, as often high as low. MgO's was about 3 eV too low, and that of an oxide of Al and Ti 1.5 eV too high. So a change in the barrier for electrons between insulators was no better than predicting none.", "caveats": ["By our own rule, a cell is partly crystallised if its cations' strongest Bragg peak is over half a perfect crystal's. Glassy ones have 0.15 to 0.4 of it, and some lie between.", "The hybrid's gaps of these glasses can miss those of real films by about 2 eV either way. Silica's is 9.9 eV against a measured 8.9 (Afanas'ev and Stesmans, 2000), and MgO's barriers on GaN are 2.3 eV for holes and 0.1 for electrons, against a measured 1.2 and 2.8 (Supardan and colleagues, 2019)."], "quench_ps": 13.8, "partly_crystallised": false, "density_g_cm3": 5.432, "optical_permittivity_zz": 3.809, "gap_ev": {"r2scan": 4.101, "hse06": 5.165, "dielectric_dependent_pbe0": 6.051, "dielectric_dependent_pbe0_with_vibrations": 5.785}, "cations": {"Ta": {"anions_around": 5.333, "median_bond_angstrom": 1.952}, "Zr": {"anions_around": 5.778, "median_bond_angstrom": 2.095}}, "largest_force_left_ev_angstrom": 0.05, "structure_from_learned_potential": {"lattice_angstrom": [[11.422, 0.0, 0.0], [0.0, 11.422, 0.0], [0.0, 0.0, 11.422]], "sites_fractional": [["Zr", 0.0116, 0.2142, 0.7208], ["Ta", 0.8112, 0.3272, 0.8763], ["O", 0.6238, 0.9774, 0.1964], ["Ta", 0.0886, 0.913, 0.1221], ["O", 0.8055, 0.4643, 0.1997], ["O", 0.1823, 0.7822, 0.1066], ["O", 0.3617, 0.8545, 0.9418], ["Zr", 0.9451, 0.9497, 0.6296], ["O", 0.108, 0.7582, 0.4225], ["O", 0.8832, 0.334, 0.7281], ["O", 0.0184, 0.8072, 0.6849], ["O", 0.6861, 0.4487, 0.7957], ["Ta", 0.7422, 0.6107, 0.7584], ["O", 0.6599, 0.7506, 0.7662], ["O", 0.921, 0.2017, 0.9154], ["O", 0.7463, 0.6272, 0.9343], ["O", 0.7545, 0.7245, 0.1367], ["O", 0.8997, 0.6325, 0.7606], ["O", 0.3323, 0.8118, 0.3543], ["O", 0.2468, 0.2006, 0.0962], ["Ta", 0.8985, 0.3271, 0.2706], ["O", 0.0156, 0.1936, 0.3138], ["Zr", 0.6576, 0.1449, 0.0968], ["O", 0.7031, 0.6156, 0.591], ["Zr", 0.2517, 0.4324, 0.8925], ["O", 0.1542, 0.4256, 0.0395], ["Zr", 0.8595, 0.5843, 0.0813], ["O", 0.8251, 0.2551, 0.408], ["O", 0.379, 0.111, 0.6554], ["O", 0.7546, 0.058, 0.8569], ["Ta", 0.908, 0.0169, 0.9335], ["Zr", 0.381, 0.6196, 0.3208], ["Zr", 0.0291, 0.6013, 0.373], ["Zr", 0.5568, 0.4441, 0.9249], ["O", 0.6125, 0.8668, 0.961], ["O", 0.3678, 0.8096, 0.6892], ["O", 0.0467, 0.0669, 0.0454], ["Zr", 0.6096, 0.7018, 0.0261], ["O", 0.2825, 0.5925, 0.9727], ["O", 0.3532, 0.5877, 0.4904], ["O", 0.6662, 0.2845, 0.9592], ["Zr", 0.0943, 0.246, 0.0255], ["Zr", 0.2773, 0.1809, 0.5311], ["Zr", 0.5159, 0.8694, 0.3245], ["O", 0.1106, 0.5299, 0.5265], ["O", 0.4019, 0.9858, 0.2164], ["O", 0.875, 0.4415, 0.9597], ["Ta", 0.6923, 0.9172, 0.786], ["O", 0.9039, 0.1282, 0.5944], ["O", 0.2113, 0.5878, 0.2664], ["O", 0.8635, 0.6561, 0.4062], ["O", 0.9886, 0.4328, 0.3529], ["O", 0.6683, 0.5025, 0.3752], ["Zr", 0.467, 0.9306, 0.055], ["Zr", 0.7835, 0.896, 0.2238], ["O", 0.4979, 0.7686, 0.1558], ["O", 0.7415, 0.2585, 0.1981], ["O", 0.0009, 0.0426, 0.7789], ["O", 0.8538, 0.8646, 0.8585], ["O", 0.9954, 0.6122, 0.1949], ["O", 0.9733, 0.3052, 0.1262], ["Ta", 0.4196, 0.9531, 0.6251], ["O", 0.2655, 0.9787, 0.5243], ["Zr", 0.3383, 0.7176, 0.8433], ["Zr", 0.6212, 0.4095, 0.23], ["O", 0.5028, 0.9429, 0.4854], ["O", 0.0043, 0.6398, 0.9762], ["O", 0.4071, 0.3653, 0.9097], ["O", 0.4964, 0.1003, 0.0334], ["O", 0.6973, 0.8173, 0.3571], ["O", 0.6041, 0.5073, 0.0807], ["O", 0.0292, 0.8829, 0.9564], ["O", 0.8293, 0.0165, 0.3427], ["O", 0.5279, 0.2537, 0.1961], ["O", 0.1654, 0.7339, 0.8331], ["Zr", 0.3756, 0.1616, 0.2023], ["Ta", 0.9228, 0.121, 0.4236], ["Ta", 0.006, 0.7513, 0.8429], ["O", 0.5034, 0.615, 0.8947], ["O", 0.3118, 0.3523, 0.5688], ["O", 0.4598, 0.4828, 0.2637], ["O", 0.5323, 0.6966, 0.3888], ["O", 0.2761, 0.5397, 0.7446], ["O", 0.0303, 0.9787, 0.474], ["O", 0.1351, 0.294, 0.8461], ["Ta", 0.1916, 0.8922, 0.4016], ["Ta", 0.257, 0.5026, 0.5835], ["O", 0.7722, 0.9209, 0.642], ["Ta", 0.6998, 0.6502, 0.4305], ["O", 0.3222, 0.1841, 0.3647], ["Zr", 0.1513, 0.6029, 0.0993], ["O", 0.8105, 0.0249, 0.0738], ["O", 0.1616, 0.9751, 0.2608], ["O", 0.1181, 0.2117, 0.5869], ["O", 0.9575, 0.8597, 0.1919], ["O", 0.5453, 0.9698, 0.7348]]}, "structure_after_r2scan": {"lattice_angstrom": [[11.51, 0.304, 0.034], [0.304, 11.297, 0.051], [0.034, 0.051, 11.457]], "sites_fractional": [["Zr", 0.0146, 0.21, 0.7216], ["Ta", 0.8105, 0.3277, 0.8763], ["O", 0.6271, 0.9887, 0.1935], ["Ta", 0.0838, 0.9078, 0.1278], ["O", 0.806, 0.4661, 0.1923], ["O", 0.1815, 0.7763, 0.106], ["O", 0.3666, 0.8637, 0.9484], ["Zr", 0.9427, 0.9407, 0.6432], ["O", 0.1166, 0.7476, 0.4168], ["O", 0.8838, 0.3328, 0.7285], ["O", 0.0276, 0.7919, 0.6804], ["O", 0.6879, 0.4539, 0.7994], ["Ta", 0.7505, 0.611, 0.756], ["O", 0.67, 0.7572, 0.7635], ["O", 0.9225, 0.1972, 0.9162], ["O", 0.7547, 0.6293, 0.932], ["O", 0.7618, 0.7283, 0.1297], ["O", 0.9062, 0.6279, 0.7581], ["O", 0.3329, 0.8116, 0.3521], ["O", 0.2488, 0.1947, 0.0934], ["Ta", 0.8962, 0.3245, 0.272], ["O", 0.0078, 0.1796, 0.3194], ["Zr", 0.6583, 0.1511, 0.1007], ["O", 0.7087, 0.6141, 0.5903], ["Zr", 0.2483, 0.4258, 0.8891], ["O", 0.158, 0.4183, 0.0396], ["Zr", 0.8677, 0.5819, 0.0766], ["O", 0.8206, 0.2573, 0.4116], ["O", 0.3693, 0.1107, 0.6542], ["O", 0.7556, 0.0614, 0.8534], ["Ta", 0.9067, 0.0155, 0.9314], ["Zr", 0.3706, 0.622, 0.3416], ["Zr", 0.026, 0.5994, 0.3685], ["Zr", 0.5527, 0.4492, 0.9226], ["O", 0.6185, 0.8762, 0.9541], ["O", 0.3679, 0.8115, 0.6972], ["O", 0.0564, 0.0564, 0.0362], ["Zr", 0.6157, 0.7075, 0.0204], ["O", 0.2846, 0.5858, 0.9684], ["O", 0.3453, 0.5926, 0.5102], ["O", 0.6682, 0.2902, 0.9614], ["Zr", 0.0958, 0.2392, 0.0238], ["Zr", 0.2725, 0.183, 0.5264], ["Zr", 0.5102, 0.8684, 0.3222], ["O", 0.1014, 0.5222, 0.5199], ["O", 0.4046, 0.9932, 0.2146], ["O", 0.8792, 0.435, 0.9592], ["Ta", 0.6905, 0.9255, 0.778], ["O", 0.9076, 0.1233, 0.6003], ["O", 0.2159, 0.577, 0.2666], ["O", 0.8619, 0.6593, 0.3999], ["O", 0.983, 0.4304, 0.3494], ["O", 0.6778, 0.5012, 0.3735], ["Zr", 0.4743, 0.9429, 0.0519], ["Zr", 0.7831, 0.8944, 0.2253], ["O", 0.5131, 0.7825, 0.1503], ["O", 0.743, 0.2606, 0.2013], ["O", 0.0112, 0.0358, 0.7827], ["O", 0.8667, 0.8721, 0.8283], ["O", 0.0008, 0.6075, 0.1887], ["O", 0.9774, 0.2976, 0.131], ["Ta", 0.4147, 0.9511, 0.6233], ["O", 0.2652, 0.978, 0.5202], ["Zr", 0.3361, 0.7278, 0.8548], ["Zr", 0.6203, 0.4178, 0.2279], ["O", 0.4997, 0.9379, 0.4857], ["O", 0.0148, 0.626, 0.9665], ["O", 0.4109, 0.3686, 0.8971], ["O", 0.4992, 0.1137, 0.0337], ["O", 0.6891, 0.8146, 0.3507], ["O", 0.5979, 0.515, 0.0774], ["O", 0.9965, 0.865, 0.9785], ["O", 0.8213, 0.0116, 0.3507], ["O", 0.5288, 0.2638, 0.1943], ["O", 0.1657, 0.7608, 0.8499], ["Zr", 0.3791, 0.1715, 0.201], ["Ta", 0.912, 0.1148, 0.4292], ["Ta", 0.0066, 0.7472, 0.844], ["O", 0.5061, 0.6263, 0.8922], ["O", 0.3082, 0.3506, 0.5733], ["O", 0.4635, 0.4911, 0.2751], ["O", 0.5305, 0.6933, 0.39], ["O", 0.2428, 0.5385, 0.7473], ["O", 0.0306, 0.9682, 0.4808], ["O", 0.1344, 0.2871, 0.8466], ["Ta", 0.1811, 0.8917, 0.4064], ["Ta", 0.243, 0.5012, 0.5879], ["O", 0.7677, 0.9303, 0.6331], ["Ta", 0.699, 0.6491, 0.4299], ["O", 0.3224, 0.1931, 0.3616], ["Zr", 0.1588, 0.594, 0.1005], ["O", 0.8155, 0.0259, 0.0735], ["O", 0.1584, 0.9709, 0.2635], ["O", 0.1142, 0.2155, 0.5841], ["O", 0.9596, 0.8589, 0.2105], ["O", 0.5427, 0.9744, 0.7287]]}, "run_times": ["r²SCAN and HSE06 on the channel's crystal in our DFT code (8 atoms): 8 s on 16 vCPUs (Intel Xeon).", "melt, quench and vibrations of the glass with PET-MAD, 6 runs (96 atoms): 2,016 to 2,925 s each on 4 vCPUs (AMD EPYC).", "r²SCAN relaxation of the glass in our DFT code, 6 runs (96 atoms): 234 to 653 s each on 16 vCPUs (AMD EPYC, Intel Xeon).", "levels of the glass in our DFT code, once with HSE06 and twice with dielectric-dependent PBE0, 6 runs (96 atoms): 194 to 673 s each on 16 vCPUs (AMD EPYC, Intel Xeon).", "melt and quench of the insulator on the channel with PET-MAD, 10 runs (276 atoms): 805 to 3,908 s each on 16 vCPUs (AMD EPYC, Intel Xeon).", "r²SCAN relaxation of the stack in our DFT code, 10 runs (372 atoms): 192 to 626 s each on 16 vCPUs (AMD EPYC, Intel Xeon)."]}